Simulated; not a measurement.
{"series": "Pt on Si's site in different crystals, at a charge of +1, as a scatterer of heat", "what_changes": "the host, in order of its own conductivity", "about": "These values are gathered from the members' own records, and the series may have further members that aren't given here. A pair of members is compared in the methods that have both. The methods disagree on it if two put it in opposite orders, each by more than any stated margin, and it's otherwise too close to tell if one is within that margin. Signs are counted likewise. A percentage is null where the mean size is within the margin. Agreement between methods doesn't show that they're right.", "quantities": [{"quantity": "the thermal resistivity that 1e20 defects per cm³ add at 300 K, in m K/kW", "methods_and_checks": ["Each value is from VASP's force constants in that method, our T-matrix for one defect, and phono3py's Boltzmann equation, with our own sum over the three lowest branches. HSE06 and PBEsol take part of their force constants from r²SCAN, so the three aren't independent. Scattering by free carriers is left out, and for dopants that give them the measured added resistivity is typically four times r²SCAN's. For other impurities r²SCAN's is typically off by a factor of 1.6, either way. Both missed our pass mark of 1.5. Defects nearly always lower the conductivity, so the tally of signs says little here."], "members": [{"member": "Si", "note": "It's rough in every method, for a reason that its own record gives.", "r²SCAN": 18.8, "HSE06": 20.4, "PBEsol": 21.0}, {"member": "3C-SiC", "note": "It's rough in r²SCAN, for a reason that its own record gives.", "r²SCAN": 10.1}]}, {"quantity": "the fall in the conductivity, as a mean over directions, at 300 K with 1e20 defects per cm³, in per cent", "methods_and_checks": ["Each value is from VASP's force constants in that method, our T-matrix for one defect, and phono3py's Boltzmann equation, with our own sum over the three lowest branches. HSE06 and PBEsol take part of their force constants from r²SCAN, so the three aren't independent. Scattering by free carriers is left out, and for dopants that give them the measured added resistivity is typically four times r²SCAN's. For other impurities r²SCAN's is typically off by a factor of 1.6, either way. Both missed our pass mark of 1.5. Defects nearly always lower the conductivity, so the tally of signs says little here."], "members": [{"member": "Si", "note": "It's rough in every method, for a reason that its own record gives.", "r²SCAN": 74.9, "HSE06": 77.4, "PBEsol": 72.8}, {"member": "3C-SiC", "note": "It's rough in r²SCAN, for a reason that its own record gives.", "r²SCAN": 82.7}]}, {"quantity": "the guest's mean stiffness against being moved alone, as a change in per cent from that of the atom that it replaces", "methods_and_checks": ["Each value is from VASP's force constants in that method, our T-matrix for one defect, and phono3py's Boltzmann equation, with our own sum over the three lowest branches. HSE06 and PBEsol take part of their force constants from r²SCAN, so the three aren't independent. Scattering by free carriers is left out, and for dopants that give them the measured added resistivity is typically four times r²SCAN's. For other impurities r²SCAN's is typically off by a factor of 1.6, either way. Both missed our pass mark of 1.5."], "members": [{"member": "Si", "note": "It's rough in every method, for a reason that its own record gives.", "r²SCAN": -2.0, "HSE06": -8.0, "PBEsol": 4.0}, {"member": "3C-SiC", "note": "It's rough in r²SCAN, for a reason that its own record gives.", "r²SCAN": -32.0}]}]}